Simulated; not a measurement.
{"material": "PtSb on SiGe(110)", "family": "metallic compounds on silicon and germanium", "design": {"semiconductor": "SiGe", "face": "(110)", "contact": "PtSb"}, "name": "PtSb on SiGe(110)", "semiconductor": "SiGe", "semiconductor_face": "(110)", "contact": "PtSb", "contact_structure": "relaxed from COD 1538731", "contact_space_group": "P6_3/mmc", "spin": "none, so any magnetic order is left out", "terminating_element": null, "segregated_element": null, "method": "Periodic cells of alternating semiconductor and contact, each with two interfaces and its own orientation of the contact, which takes the strain. The learned potential PET-MAD chose each cell's endings and arrangement. Our DFT code then relaxed all but the semiconductor's middle in r²SCAN (PAW, 480 eV). A barrier joins r²SCAN's Fermi level to the bulk's HSE06 band edges through the electrostatic potential in that middle, with spin–orbit coupling in the valence edge. It and the interface energy are means of the cell's two interfaces. The interface energy is against the bulk semiconductor and the strained contact, whose strain energy is the learned potential's, at the chemical potentials given, which are in the middle of any range that is left free, and against the pure element for any added atoms. That with no reservoir has each cell at the potentials that favour it least, of those that the two crystals allow. A relaxation has settled once its forces are under 0.12 eV/Å and the next step promises under 0.03 eV, or once they are under 0.35 eV/Å and two steps have gained under 0.03 eV.", "check_against_measurements": {"summary": "This method failed its comparison with measurements on such contacts. Against published barriers of 12 compound contacts on Si and Ge, half of them sputtered nitrides and most with one reading, it was 0.30 eV off (root mean square). The difference between two contacts was 0.36 eV off, which is worse than the 0.26 eV of predicting none, and had the right sign in only 7 of 18 pairs that differ by 0.2 eV or more. Three of the nitrides, including the worst miss, had an amorphous layer at the interface, which the calculation lacks, but it fails without them too. SiGe and interface energies are unchecked. So these values are this method's, and aren't known to be a real contact's.", "properties": {}}, "notes": ["every interface is clean and at 0 K; the search lets the outer 3 to 4 Å of each crystal mix, which for a reactive metal can take up most or all of the contact, as that may be only 11 Å thick", "the search is short and can miss the lowest arrangement, and the barriers have no image lowering or band bending", "the k-mesh is shifted to leave out the zone's centre, so states at a band's very edge aren't sampled; a negative barrier means that the Fermi level lies in the band, and its size is rough", "VASP supplied the band edges' small steps from the k-mesh to the true extrema, and the spin–orbit shift", "SiGe is an ordered crystal, which stands for the alloy with equal parts"], "caution": "Some of these results are doubtful; see the notes after them.", "electron_barrier_eV": 0.83, "hole_barrier_eV": 0.21, "hse06_band_gap_eV": 1.03, "interface_energy_J_per_m2": 0.04, "interface_energy_with_no_reservoir_J_per_m2": 0.47, "values_are": "means over the cells", "cells_without_a_result": 0, "barrier_standard_error_eV": 0.1, "barrier_standard_error_is": "from the 0.14 eV by which such a contact's cells usually scatter", "chemical_potentials_against_the_elements_eV": {"Si": 0.01, "Ge": 0.01, "Pt": -0.43, "Sb": -0.43}, "cells": [{"contact_face": "(10-10)", "contact_strains_percent": [0.3, -6.2], "area_angstrom2": 43.5, "formula": "Ge27Pt18Sb12Si29", "electron_barrier_eV": 0.78, "hole_barrier_eV": 0.25, "interface_energy_J_per_m2": 0.03, "rough_electron_barriers_at_the_semiconductors_upper_and_lower_faces_from_the_field_in_its_middle_eV": [0.84, 0.72], "k_mesh": [4, 4, 1], "largest_force_eV_per_angstrom": 0.115, "relaxation_settled": true, "thickest_mixed_layer_angstrom": 1.9, "contact_atoms": 30, "contact_atoms_over_3.6_angstrom_from_the_semiconductors": 16, "structure_from_the_learned_potential": {"lattice_angstrom": [[3.921, 5.545, 0.0], [-3.921, 5.545, 0.0], [1.527, 3.241, 40.641]], "species": ["Sb", "Sb", "Sb", "Sb", "Pt", "Pt", "Pt", "Pt", "Ge", "Ge", "Si", "Si", "Pt", "Pt", "Si", "Ge", "Ge", "Si", "Si", "Ge", "Si", "Ge", "Si", "Si", "Ge", "Ge", "Si", "Si", "Ge", "Ge", "Si", "Si", "Ge", "Ge", "Si", "Si", "Ge", "Ge", "Si", "Si", "Ge", "Ge", "Si", "Si", "Ge", "Ge", "Si", "Si", "Ge", "Ge", "Ge", "Ge", "Si", "Si", "Si", "Si", "Ge", "Ge", "Ge", "Ge", "Si", "Si", "Si", "Pt", "Si", "Pt", "Ge", "Pt", "Si", "Pt", "Sb", "Sb", "Sb", "Sb", "Pt", "Pt", "Pt", "Pt", "Sb", "Sb", "Sb", "Sb", "Pt", "Pt", "Pt", "Pt"], "cartesian_positions_angstrom": [[-2.097, 5.401, -16.484], [1.812, 5.401, -16.438], [-0.163, 2.651, -15.392], [-0.143, 8.19, -15.296], [-2.065, 4.081, -14.083], [1.719, 4.073, -13.992], [-2.158, 6.815, -13.942], [1.886, 6.892, -13.777], [-0.152, 10.921, -13.104], [-0.108, 5.565, -12.945], [1.092, 2.65, -12.064], [-1.332, 2.698, -11.862], [-0.838, 9.337, -11.41], [-1.957, 4.949, -11.273], [-0.031, 5.607, -9.942], [2.07, 6.872, -9.914], [-1.694, 7.331, -9.932], [0.005, 10.862, -9.82], [1.98, 8.273, -7.914], [-0.033, 4.219, -7.919], [1.915, 2.825, -7.815], [0.03, 9.664, -7.766], [-3.911, 5.541, -5.861], [0.001, 5.551, -5.907], [-1.967, 6.935, -5.884], [1.979, 6.934, -5.903], [-1.96, 8.317, -3.921], [-1.96, 2.772, -3.921], [0.0, 9.703, -3.921], [0.0, 4.158, -3.921], [0.0, 0.0, -1.96], [0.0, 5.545, -1.96], [-1.96, 6.931, -1.96], [1.96, 6.931, -1.96], [-1.96, 8.317, 0.0], [-1.96, 2.772, 0.0], [0.0, 9.703, 0.0], [0.0, 4.158, 0.0], [-3.921, 5.545, 1.96], [0.0, 5.545, 1.96], [-1.96, 6.931, 1.96], [1.96, 6.931, 1.96], [1.96, 2.772, 3.921], [-1.96, 2.772, 3.921], [0.0, 9.703, 3.921], [0.0, 4.158, 3.921], [-3.921, 5.547, 5.879], [-0.005, 5.538, 5.888], [-1.959, 6.938, 5.897], [1.956, 6.93, 5.887], [0.002, 9.71, 7.839], [-0.01, 4.149, 7.85], [1.948, 8.302, 7.861], [-1.959, 8.317, 7.877], [0.003, 11.127, 9.774], [-0.021, 5.516, 9.823], [1.938, 6.911, 9.826], [-1.958, 6.936, 9.855], [0.021, 9.682, 11.645], [-0.058, 4.132, 11.768], [-1.938, 8.34, 11.822], [1.945, 8.202, 11.861], [-0.183, 5.504, 13.793], [1.914, 6.819, 13.774], [-0.493, 10.341, 13.917], [-1.118, 7.754, 14.0], [0.402, 1.866, 14.452], [-2.262, 5.336, 15.08], [1.115, 8.594, 15.087], [1.412, 4.488, 15.339], [-0.637, 3.296, 16.697], [-0.782, 8.568, 16.852], [-2.558, 5.899, 17.749], [1.399, 5.843, 17.787], [-0.56, 1.733, 19.058], [-0.613, 7.239, 19.159], [-0.585, 4.503, 19.146], [-0.558, 10.054, 19.17], [1.37, 3.12, 20.452], [1.392, 8.629, 20.434], [-0.584, 5.873, 21.556], [3.356, 5.868, 21.553], [1.393, 7.271, 22.82], [-2.549, 7.261, 22.867], [-2.528, 4.5, 22.912], [1.38, 4.49, 22.878]]}, "structure_relaxed_in_r2scan": {"lattice_angstrom": [[3.921, 5.545, 0.0], [-3.921, 5.545, 0.0], [1.501, 3.249, 40.698]], "species": ["Sb", "Sb", "Sb", "Sb", "Pt", "Pt", "Pt", "Pt", "Ge", "Ge", "Si", "Si", "Pt", "Pt", "Si", "Ge", "Ge", "Si", "Si", "Ge", "Si", "Ge", "Si", "Si", "Ge", "Ge", "Si", "Si", "Ge", "Ge", "Si", "Si", "Ge", "Ge", "Si", "Si", "Ge", "Ge", "Si", "Si", "Ge", "Ge", "Si", "Si", "Ge", "Ge", "Si", "Si", "Ge", "Ge", "Ge", "Ge", "Si", "Si", "Si", "Si", "Ge", "Ge", "Ge", "Ge", "Si", "Si", "Si", "Pt", "Si", "Pt", "Ge", "Pt", "Si", "Pt", "Sb", "Sb", "Sb", "Sb", "Pt", "Pt", "Pt", "Pt", "Sb", "Sb", "Sb", "Sb", "Pt", "Pt", "Pt", "Pt"], "cartesian_positions_angstrom": [[-2.072, 5.44, -16.488], [1.815, 5.397, -16.404], [-0.149, 2.689, -15.451], [-0.112, 8.201, -15.34], [-2.023, 4.087, -14.09], [1.688, 4.132, -13.985], [-2.151, 6.834, -13.967], [1.965, 6.907, -13.665], [-0.085, 10.908, -13.12], [-0.116, 5.681, -12.916], [1.103, 2.646, -12.087], [-1.307, 2.747, -11.81], [-0.786, 9.254, -11.473], [-1.965, 4.982, -11.204], [-0.044, 5.669, -9.86], [2.101, 6.86, -9.9], [-1.676, 7.38, -9.918], [-0.032, 10.763, -9.848], [1.976, 8.243, -7.877], [-0.063, 4.224, -7.883], [1.887, 2.836, -7.783], [0.026, 9.639, -7.755], [-3.919, 5.534, -5.854], [-0.015, 5.556, -5.887], [-1.98, 6.934, -5.875], [1.969, 6.923, -5.885], [-1.96, 8.317, -3.921], [-1.96, 2.772, -3.921], [0.0, 9.703, -3.921], [0.0, 4.158, -3.921], [0.0, 0.0, -1.96], [0.0, 5.545, -1.96], [-1.96, 6.931, -1.96], [1.96, 6.931, -1.96], [-1.96, 8.317, 0.0], [-1.96, 2.772, 0.0], [0.0, 9.703, 0.0], [0.0, 4.158, 0.0], [-3.921, 5.545, 1.96], [0.0, 5.545, 1.96], [-1.96, 6.931, 1.96], [1.96, 6.931, 1.96], [1.96, 2.772, 3.921], [-1.96, 2.772, 3.921], [0.0, 9.703, 3.921], [0.0, 4.158, 3.921], [-3.935, 5.541, 5.873], [-0.012, 5.538, 5.877], [-1.973, 6.932, 5.886], [1.947, 6.932, 5.883], [-0.024, 9.698, 7.823], [-0.022, 4.15, 7.828], [1.935, 8.312, 7.848], [-1.981, 8.307, 7.859], [-0.034, 11.104, 9.747], [-0.028, 5.528, 9.776], [1.926, 6.914, 9.801], [-1.989, 6.904, 9.81], [-0.026, 9.649, 11.638], [-0.057, 4.148, 11.728], [-1.983, 8.281, 11.776], [1.944, 8.235, 11.813], [-0.074, 5.453, 13.778], [2.008, 6.838, 13.721], [-0.436, 10.38, 13.911], [-0.874, 7.724, 13.923], [0.59, 2.018, 14.175], [-2.24, 5.379, 14.978], [1.154, 8.627, 15.065], [1.442, 4.334, 15.303], [-0.592, 3.196, 16.697], [-0.669, 8.692, 16.958], [-2.545, 5.86, 17.697], [1.384, 5.846, 17.723], [-0.544, 1.736, 19.036], [-0.682, 7.244, 19.164], [-0.578, 4.483, 19.098], [-0.588, 10.105, 19.267], [1.35, 3.141, 20.53], [1.382, 8.623, 20.458], [-0.588, 5.865, 21.538], [3.351, 5.894, 21.587], [1.39, 7.295, 22.844], [-2.564, 7.276, 22.968], [-2.515, 4.515, 22.928], [1.359, 4.504, 22.928]]}}, {"contact_face": "(10-10)", "contact_strains_percent": [0.3, -6.2], "area_angstrom2": 65.2, "formula": "Ge41Pt25Sb18Si42", "electron_barrier_eV": 0.87, "hole_barrier_eV": 0.16, "interface_energy_J_per_m2": 0.04, "rough_electron_barriers_at_the_semiconductors_upper_and_lower_faces_from_the_field_in_its_middle_eV": [0.81, 0.94], "k_mesh": [4, 4, 1], "largest_force_eV_per_angstrom": 0.058, "relaxation_settled": true, "thickest_mixed_layer_angstrom": 2.2, "contact_atoms": 43, "contact_atoms_over_3.6_angstrom_from_the_semiconductors": 25, "structure_from_the_learned_potential": {"lattice_angstrom": [[3.921, 5.545, 0.0], [-7.841, 5.545, 0.0], [1.79, -2.469, 40.085]], "species": ["Sb", "Sb", "Sb", "Sb", "Sb", "Sb", "Pt", "Pt", "Pt", "Pt", "Pt", "Si", "Si", "Pt", "Ge", "Si", "Si", "Ge", "Pt", "Ge", "Si", "Si", "Ge", "Ge", "Si", "Si", "Ge", "Ge", "Ge", "Si", "Ge", "Si", "Ge", "Si", "Si", "Ge", "Si", "Si", "Si", "Ge", "Ge", "Ge", "Si", "Si", "Si", "Ge", "Ge", "Ge", "Si", "Si", "Si", "Ge", "Ge", "Ge", "Si", "Si", "Si", "Ge", "Ge", "Ge", "Si", "Si", "Si", "Ge", "Ge", "Ge", "Si", "Si", "Si", "Ge", "Ge", "Ge", "Si", "Si", "Si", "Ge", "Ge", "Ge", "Ge", "Ge", "Si", "Si", "Ge", "Si", "Si", "Si", "Ge", "Ge", "Si", "Ge", "Ge", "Ge", "Si", "Si", "Ge", "Si", "Pt", "Pt", "Pt", "Pt", "Pt", "Pt", "Sb", "Sb", "Sb", "Sb", "Sb", "Sb", "Pt", "Pt", "Pt", "Pt", "Pt", "Pt", "Sb", "Sb", "Sb", "Sb", "Sb", "Sb", "Pt", "Pt", "Pt", "Pt", "Pt", "Pt"], "cartesian_positions_angstrom": [[1.188, 3.161, -17.799], [-0.214, 6.836, -17.782], [-5.324, 5.046, -17.332], [3.121, 5.909, -16.745], [-3.448, 7.694, -16.655], [-2.121, 3.997, -16.607], [-0.027, 2.705, -15.4], [1.065, 7.169, -15.375], [2.566, 3.783, -15.276], [-1.487, 6.112, -15.243], [-5.467, 5.003, -14.51], [0.44, 4.886, -14.327], [-0.539, 8.405, -14.125], [-2.938, 8.139, -13.928], [-5.873, 7.341, -13.877], [-3.287, 5.798, -13.724], [-3.869, 10.524, -13.725], [-1.196, 1.568, -13.526], [-3.87, 4.158, -12.147], [0.127, 4.306, -11.878], [-1.906, 3.006, -11.736], [1.892, 2.728, -11.65], [-1.953, 8.39, -11.576], [-4.023, 9.651, -11.521], [-3.938, 5.366, -10.067], [0.067, 5.628, -9.869], [-5.848, 6.84, -9.761], [-1.93, 1.53, -9.8], [-2.012, 6.786, -9.758], [3.879, 5.611, -9.697], [-3.943, 4.172, -7.933], [-1.965, 8.282, -7.867], [0.044, 4.188, -7.9], [-5.868, 8.292, -7.843], [-1.956, 2.843, -7.822], [-3.923, 9.692, -7.804], [-3.928, 5.523, -5.923], [-7.842, 5.548, -5.864], [0.015, 5.547, -5.903], [-1.962, 6.921, -5.887], [-5.876, 6.925, -5.874], [1.968, 6.951, -5.888], [-1.96, 8.317, -3.921], [-5.881, 8.317, -3.921], [-1.96, 2.772, -3.921], [-3.921, 4.158, -3.921], [-3.921, 9.703, -3.921], [0.0, 4.158, -3.921], [-3.921, 5.545, -1.96], [0.0, 0.0, -1.96], [0.0, 5.545, -1.96], [-1.96, 6.931, -1.96], [-5.881, 6.931, -1.96], [1.96, 6.931, -1.96], [-1.96, 8.317, 0.0], [-5.881, 8.317, 0.0], [-1.96, 2.772, 0.0], [-3.921, 4.158, 0.0], [-3.921, 9.703, 0.0], [0.0, 4.158, 0.0], [-3.921, 5.545, 1.96], [-7.841, 5.545, 1.96], [0.0, 5.545, 1.96], [-1.96, 6.931, 1.96], [-5.881, 6.931, 1.96], [1.96, 6.931, 1.96], [-1.96, 8.317, 3.921], [1.96, 2.772, 3.921], [-1.96, 2.772, 3.921], [-3.921, 4.158, 3.921], [-3.921, 9.703, 3.921], [0.0, 4.158, 3.921], [-3.929, 5.54, 5.874], [-7.829, 5.526, 5.926], [-0.014, 5.564, 5.859], [-1.978, 6.949, 5.932], [-5.878, 6.935, 5.878], [1.97, 6.915, 5.864], [-3.935, 4.123, 7.805], [-0.009, 4.168, 7.793], [-5.878, 8.345, 7.82], [-1.954, 2.768, 7.802], [-3.908, 9.715, 7.949], [-1.983, 8.291, 7.972], [-3.942, 5.526, 9.724], [-0.016, 5.578, 9.723], [-5.872, 6.947, 9.748], [1.976, 6.918, 9.737], [-3.905, 11.116, 9.946], [-1.994, 6.904, 9.981], [-3.891, 4.083, 11.619], [-0.031, 4.236, 11.683], [-5.916, 8.32, 11.712], [-1.918, 2.668, 11.746], [-3.747, 10.77, 12.406], [-2.178, 7.232, 12.468], [-4.229, 8.443, 13.368], [-1.659, 9.433, 13.423], [-0.372, 5.874, 13.501], [2.254, 6.684, 13.509], [-2.993, 5.21, 13.622], [0.968, 1.823, 13.658], [1.56, 4.351, 14.851], [-3.552, 2.607, 14.844], [-4.967, 6.199, 14.999], [-2.982, 8.988, 15.967], [-1.611, 5.353, 15.983], [-0.378, 1.584, 16.03], [-3.613, 6.685, 17.345], [2.9, 4.84, 17.301], [-2.304, 3.016, 17.317], [-6.243, 5.729, 17.392], [0.295, 3.942, 17.328], [-0.995, 7.632, 17.284], [-4.26, 4.354, 18.65], [-5.593, 8.076, 18.601], [0.963, 6.268, 18.674], [-2.305, 7.122, 19.727], [-3.629, 10.852, 19.766], [-0.966, 3.495, 19.741], [-4.268, 8.567, 20.974], [2.231, 6.792, 21.112], [-2.923, 4.765, 21.035], [0.963, 2.039, 21.049], [-0.37, 5.923, 21.176], [-1.564, 9.354, 21.062]]}, "structure_relaxed_in_r2scan": {"lattice_angstrom": [[3.921, 5.545, 0.0], [-7.841, 5.545, 0.0], [1.797, -2.446, 40.05]], "species": ["Sb", "Sb", "Sb", "Sb", "Sb", "Sb", "Pt", "Pt", "Pt", "Pt", "Pt", "Si", "Si", "Pt", "Ge", "Si", "Si", "Ge", "Pt", "Ge", "Si", "Si", "Ge", "Ge", "Si", "Si", "Ge", "Ge", "Ge", "Si", "Ge", "Si", "Ge", "Si", "Si", "Ge", "Si", "Si", "Si", "Ge", "Ge", "Ge", "Si", "Si", "Si", "Ge", "Ge", "Ge", "Si", "Si", "Si", "Ge", "Ge", "Ge", "Si", "Si", "Si", "Ge", "Ge", "Ge", "Si", "Si", "Si", "Ge", "Ge", "Ge", "Si", "Si", "Si", "Ge", "Ge", "Ge", "Si", "Si", "Si", "Ge", "Ge", "Ge", "Ge", "Ge", "Si", "Si", "Ge", "Si", "Si", "Si", "Ge", "Ge", "Si", "Ge", "Ge", "Ge", "Si", "Si", "Ge", "Si", "Pt", "Pt", "Pt", "Pt", "Pt", "Pt", "Sb", "Sb", "Sb", "Sb", "Sb", "Sb", "Pt", "Pt", "Pt", "Pt", "Pt", "Pt", "Sb", "Sb", "Sb", "Sb", "Sb", "Sb", "Pt", "Pt", "Pt", "Pt", "Pt", "Pt"], "cartesian_positions_angstrom": [[1.186, 3.143, -17.757], [-0.244, 6.793, -17.765], [-5.374, 5.004, -17.357], [3.041, 5.905, -16.763], [-3.486, 7.669, -16.653], [-2.164, 3.954, -16.617], [-0.032, 2.692, -15.385], [1.001, 7.15, -15.358], [2.542, 3.774, -15.239], [-1.567, 6.058, -15.251], [-5.48, 5.031, -14.56], [0.4, 4.89, -14.311], [-0.533, 8.456, -14.131], [-2.89, 8.117, -13.881], [-5.886, 7.344, -13.838], [-3.306, 5.78, -13.709], [-3.874, 10.522, -13.736], [-1.235, 1.554, -13.531], [-3.872, 4.165, -12.106], [0.114, 4.336, -11.86], [-1.886, 2.993, -11.725], [1.887, 2.76, -11.62], [-1.939, 8.358, -11.552], [-4.008, 9.664, -11.512], [-3.924, 5.371, -10.016], [0.077, 5.623, -9.834], [-5.841, 6.847, -9.757], [-1.938, 1.54, -9.778], [-1.998, 6.782, -9.724], [3.888, 5.622, -9.679], [-3.938, 4.169, -7.905], [-1.964, 8.297, -7.845], [0.052, 4.182, -7.88], [-5.865, 8.287, -7.828], [-1.946, 2.841, -7.805], [-3.926, 9.692, -7.799], [-3.926, 5.531, -5.91], [-7.84, 5.548, -5.86], [0.021, 5.549, -5.895], [-1.959, 6.92, -5.88], [-5.876, 6.923, -5.866], [1.974, 6.949, -5.879], [-1.96, 8.317, -3.921], [-5.881, 8.317, -3.921], [-1.96, 2.772, -3.921], [-3.921, 4.158, -3.921], [-3.921, 9.703, -3.921], [0.0, 4.158, -3.921], [-3.921, 5.545, -1.96], [0.0, 0.0, -1.96], [0.0, 5.545, -1.96], [-1.96, 6.931, -1.96], [-5.881, 6.931, -1.96], [1.96, 6.931, -1.96], [-1.96, 8.317, 0.0], [-5.881, 8.317, 0.0], [-1.96, 2.772, 0.0], [-3.921, 4.158, 0.0], [-3.921, 9.703, 0.0], [0.0, 4.158, 0.0], [-3.921, 5.545, 1.96], [-7.841, 5.545, 1.96], [0.0, 5.545, 1.96], [-1.96, 6.931, 1.96], [-5.881, 6.931, 1.96], [1.96, 6.931, 1.96], [-1.96, 8.317, 3.921], [1.96, 2.772, 3.921], [-1.96, 2.772, 3.921], [-3.921, 4.158, 3.921], [-3.921, 9.703, 3.921], [0.0, 4.158, 3.921], [-3.924, 5.537, 5.874], [-7.826, 5.538, 5.915], [-0.003, 5.557, 5.855], [-1.968, 6.939, 5.92], [-5.871, 6.94, 5.88], [1.971, 6.921, 5.862], [-3.927, 4.121, 7.806], [-0.003, 4.169, 7.79], [-5.869, 8.355, 7.816], [-1.948, 2.766, 7.8], [-3.893, 9.715, 7.921], [-1.974, 8.295, 7.935], [-3.938, 5.528, 9.729], [-0.016, 5.579, 9.706], [-5.855, 6.969, 9.753], [1.982, 6.908, 9.728], [-3.886, 11.118, 9.908], [-1.988, 6.924, 9.954], [-3.849, 4.123, 11.656], [-0.042, 4.232, 11.655], [-5.923, 8.304, 11.742], [-1.912, 2.653, 11.72], [-3.749, 10.728, 12.362], [-2.157, 7.26, 12.428], [-4.23, 8.454, 13.361], [-1.62, 9.401, 13.41], [-0.368, 5.922, 13.445], [2.244, 6.646, 13.467], [-2.966, 5.279, 13.639], [0.912, 1.8, 13.651], [1.512, 4.311, 14.838], [-3.494, 2.645, 14.831], [-4.997, 6.198, 14.968], [-2.989, 8.971, 15.907], [-1.561, 5.362, 15.964], [-0.409, 1.592, 16.026], [-3.614, 6.666, 17.288], [2.891, 4.82, 17.22], [-2.307, 3.018, 17.337], [-6.256, 5.704, 17.353], [0.287, 3.947, 17.366], [-0.986, 7.644, 17.251], [-4.272, 4.366, 18.634], [-5.601, 8.049, 18.56], [0.974, 6.26, 18.67], [-2.304, 7.145, 19.676], [-3.644, 10.847, 19.718], [-0.961, 3.486, 19.751], [-4.305, 8.538, 20.894], [2.217, 6.749, 21.074], [-2.935, 4.765, 20.991], [0.959, 1.998, 21.048], [-0.397, 5.924, 21.153], [-1.608, 9.414, 21.033]]}}], "notes_on_the_results": {"notes": ["at hole barriers under 0.13 eV the Fermi level is inside r²SCAN's own valence band, whose holes may hold the barrier up", "in all of its cells the two crystals have mixed, so the interface isn't abrupt: the barrier there is that of the mixed layer found, and not of the contact's own crystal and face, and the interface energy includes the heat of that reaction, as far as this thin cell and short search let it go", "the search could add or remove atoms at the chemical potentials given, as if from a reservoir, and the interface energy includes what that gained; had the two crystals been their only source, with pure elements left over, the same cells would give 0.47 J/m², or less if those elements reacted in turn"]}, "run_times": ["structure search with the learned potential PET-MAD, 2 runs (86 to 126 atoms): 389 to 672 s each on 16 vCPUs (AMD EPYC).", "r²SCAN relaxation in our DFT code, 2 runs (86 to 126 atoms): 66 to 163 s each on 16 vCPUs (AMD EPYC).", "r²SCAN single point in our DFT code (86 atoms): 230 s on 16 vCPUs (AMD EPYC).", "r²SCAN single point in our DFT code (126 atoms): 298 s on 16 vCPUs (Intel Xeon)."]}